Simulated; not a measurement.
{"formula": "Rb2KYF6", "space_group": "Fm-3m", "property": "infrared spectrum", "method": {"name": "r²SCAN, from the harmonic vibrations at Γ and the Born charges", "program": "dft", "known_error": "In our tests of r²SCAN on 200 measured infrared and Raman lines of 41 crystals, half of the frequencies were within 1.6% and nine in ten within 7%, soft ones worst, but no intensity was compared with a measurement."}, "notes": ["By symmetry, the optical modes are A1g + Eg + 2T2g, seen in Raman spectra alone; 4T1u, seen in infrared spectra alone; and T1g + T2u, seen in neither.", "Only a few kinds of bond are examined in naming a mode's motion, so it may also stretch others.", "The lines are at their harmonic, transverse frequencies, and a negative one is imaginary. Stability away from Γ wasn't calculated. Intensities are areas, averaged over directions and for a mole of the formula as it's written. A relative one has the largest as 100, and is null where symmetry forbids the line. Only the main shares of the kinetic energy are given.", "The remaining notes are on the crystal's structure and ground state.", "The gap of a halide in r²SCAN is typically 25 to 35% too narrow, by our tests."], "caution": "Some of these results are doubtful; see the notes after them.", "structure": {"cell": {"a": 9.317}, "sites": [["Rb", "8c", 0.25, 0.25, 0.25], ["K", "4a", 0, 0, 0], ["Y", "4b", 0.5, 0.5, 0.5], ["F", "24e", 0.2685, 0, 0]], "relaxed_in": "r²SCAN", "starting_structure": "a calculated one from the Materials Cloud three-dimensional crystals database, as copied in the data set Massive Atomic Diversity"}, "values": {"infrared_active_lines": 4, "strongest_line_cm-1": null, "as_calculated_for_the_unstable_structure": {"strongest_line_cm-1": 430, "its_intensity_km_per_mol": 1228, "total_intensity_km_per_mol": 1934, "highest_polar_longitudinal_frequency_cm-1": 494, "lines": [{"frequency_cm-1": -92, "symmetry": "T1g", "relative_intensity": null, "raman_active": false, "kinetic_energy": "F 100%", "motion": "turns YF₆ groups"}, {"frequency_cm-1": -31, "symmetry": "T1u", "relative_intensity": 32, "raman_active": false, "kinetic_energy": "Rb 52%, F 41%"}, {"frequency_cm-1": 6, "symmetry": "T2g", "relative_intensity": null, "raman_active": true, "kinetic_energy": "Rb 93%"}, {"frequency_cm-1": 40, "symmetry": "T2u", "relative_intensity": null, "raman_active": false, "kinetic_energy": "F 100%", "motion": "bends YF₆ groups"}, {"frequency_cm-1": 142, "symmetry": "T1u", "relative_intensity": 25, "raman_active": false, "kinetic_energy": "F 46%, K 32%, Y 16%", "motion": "bends YF₆ groups"}, {"frequency_cm-1": 178, "symmetry": "T2g", "relative_intensity": null, "raman_active": true, "kinetic_energy": "F 93%", "motion": "bends YF₆ groups"}, {"frequency_cm-1": 217, "symmetry": "T1u", "relative_intensity": 0, "raman_active": false, "kinetic_energy": "K 56%, Y 36%"}, {"frequency_cm-1": 414, "symmetry": "Eg", "relative_intensity": null, "raman_active": true, "kinetic_energy": "F 100%", "motion": "stretches Y–F antisymmetrically"}, {"frequency_cm-1": 430, "symmetry": "T1u", "relative_intensity": 100, "raman_active": false, "kinetic_energy": "F 78%, Y 20%", "motion": "stretches Y–F antisymmetrically"}, {"frequency_cm-1": 506, "symmetry": "A1g", "relative_intensity": null, "raman_active": true, "kinetic_energy": "F 100%", "motion": "stretches Y–F symmetrically"}]}}, "ground_state": {"method": "r²SCAN", "program": "dft", "energy_above_hull_meV_per_atom": 37, "magnetic_order": "none"}, "notes_on_the_results": {"notes": ["No line or strength counts as a value, since the structure is unstable.", "The Born charges, as means over directions and each element's atoms, are 1.20 for Rb, 1.21 for K, 3.33 for Y and −1.16 for F. A line's dipole needn't follow from the mean Born charges, since their principal values run from −1.68 to −0.90 for F.", "An imaginary frequency means that in r²SCAN the crystal would distort along that vibration. Moving the atoms along the vibration at 92i cm⁻¹ would lower the space group to I4/m, R-3 or C2/m, or further, depending on how its components are combined.", "The remaining notes are on the crystal's structure and ground state.", "Another structure of this formula, one from the Materials Project in space group P2_1/c, lies 31 meV per atom below the crystal."]}, "run_times": {"this_property": ["r²SCAN DFPT Γ-point phonons, permittivity and Born charges with their ground state (10 atoms, 4×4×4 k-mesh, further k-points of its own for the field's response): 25 s on 16 vCPUs (Intel Xeon)."]}}